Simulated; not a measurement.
{"formula": "FeCo2Pt5", "space_group": "Pbam", "property": "relaxed structure and formation energy", "method": {"name": "r²SCAN", "program": "our DFT code", "known_error": "On magnetic metals in our tests, it missed measured formation enthalpies by 0.08 eV per atom and volumes by 2% on average. Its competing phases and elements may have used any of our builds. Put on one zero, their energies agreed within 0.13 meV per atom in nine of ten, but about one magnetic run in fifty ended in another state."}, "notes": ["A learned potential took the relaxation's first steps, and DFT finished it. No distortion of lower symmetry was looked for, except any that an order of spins or orbitals brings, so the crystal may be unstable against one.", "The values with spin–orbit coupling rest on a further run, with no atom moved and the spins started along c. All the others leave it out. In our tests on six compounds, our DFT code and VASP differed by 0.01 eV per atom on average in the coupling's effect on the formation energy.", "The hull is built from a list of measured and predicted phases of these elements, in the same method. Most of those were relaxed by a learned potential and then loosely by DFT, which in a few left the potential's cell as it was.", "In our tests the cohesive energies of 22 transition metals missed by 0.4 eV per atom on average, and a compound carries its elements' errors in proportion.", "The states at the Fermi level are averaged over about 0.1 eV.", "A label such as Pt1 counts that element's sites, in the structure's order.", "The formation energy is relative to ferromagnetic bcc Fe, ferromagnetic fcc Co (lower in r²SCAN than its usual form) and fcc Pt.", "Our list of phases has no other structure of this formula, so none was compared.", "r²SCAN puts the magnetic metals Cr, Fe and Co too low in energy beside many of their compounds, so one that has been made can seem unstable, most of all where that element is among its competing phases. In our tests, the formation energies of CoSb, Co₂P, Zr₂Co, HfCo₂, FeGe, FeSi and Cr₃Si lay about 0.1 to 0.2 eV per atom above measured ones, but those of Pt's alloys with Cr or Fe (CrPt₃, FePt, FePt₃ and Fe₃Pt) lay about as far below.", "r²SCAN can give a metal moments that are too large, or that the real one lacks, and can choose the wrong order."], "caution": "Some of these results are doubtful; see the notes after them.", "values": {"formation_energy_eV_per_atom": -0.204, "energy_above_hull_meV_per_atom": 28, "cohesive_energy_eV_per_atom": 5.52, "band_gap_eV": 0.0, "states_at_fermi_level_per_eV_per_atom": 0.63, "unenhanced_sommerfeld_coefficient_mJ_per_K2_per_mol_of_atoms": 1.49, "density_g_per_cm3": 16.91, "volume_Å3_per_atom": 14.11, "magnetic_order": "ferromagnetic", "kind_of_order_is_decided_in_this_method": false, "net_moment_μB_per_formula_unit": 9.12, "formation_energy_with_spin_orbit_eV_per_atom": -0.188, "band_gap_with_spin_orbit_eV": 0.0, "states_at_fermi_level_with_spin_orbit_per_eV_per_atom": 0.64, "dimensions_of_bonding": 3, "is_polar": false, "nearest_neighbours_Å": {"Co–Pt": 2.64, "Fe–Pt": 2.65, "Pt–Pt": 2.7}, "neighbours": {"Fe": "8 Pt (6 at 2.65 and 2 at 2.71 Å) and 4 Co at 2.71 Å [cuboctahedron]", "Co": "10 Pt at 2.64 to 2.79 Å and 2 Fe at 2.71 Å [cuboctahedron]", "Pt1": "6 Pt (4 at 2.70 and 2 at 2.80 Å), 4 Co at 2.70 Å and 2 Fe at 2.71 Å [cuboctahedron]", "Pt2": "4 Co (2 at 2.64 and 2 at 2.78 Å), 1 Fe at 2.65 Å and 7 Pt (4 at 2.72, 2 at 2.77 and 1 at 2.80 Å) [cuboctahedron]", "Pt3": "2 Fe at 2.65 Å, 4 Co at 2.65 to 2.79 Å and 6 Pt (2 at 2.70, 2 at 2.72 and 2 at 2.77 Å) [cuboctahedron]"}, "shortest_distances_of_other_pairs_Å": {"Fe–Fe": 3.82, "Co–Co": 3.82}, "lowest_mixture_of_other_formulas": [{"formula": "FeCo2Pt6", "space_group": "Fmmm", "share_of_atoms": 0.818, "formation_energy_eV_per_atom": -0.228, "structure_is_by_analogy": true}, {"formula": "FeCoPt2", "space_group": "P4/mmm", "share_of_atoms": 0.136, "formation_energy_eV_per_atom": -0.293, "structure_is_from": "OQMD"}, {"formula": "Co3Pt", "space_group": "P6_3/mmc", "share_of_atoms": 0.045, "formation_energy_eV_per_atom": -0.117, "structure_is_from": "the Materials Project"}], "energy_above_that_mixture_meV_per_atom": 28}, "structure": {"cell": {"a": 5.429, "b": 10.887, "c": 3.818}, "sites": [["Fe", "2a", 0, 0, 0], ["Co", "4h", 0.2486, 0.3752, 0.5], ["Pt", "2c", 0, 0.5, 0], ["Pt", "4g", 0.0142, 0.7571, 0], ["Pt", "4h", 0.2406, 0.1187, 0.5]], "relaxed_in": "r²SCAN", "before_relaxation": {"source": "a calculated one from the Alexandria database", "space_group": "Pbam", "cell": {"a": 5.447, "b": 10.903, "c": 3.843}, "sites": [["Fe", "2a", 0, 0, 0], ["Co", "4h", 0.2491, 0.3753, 0.5], ["Pt", "2c", 0, 0.5, 0], ["Pt", "4g", 0.0086, 0.7556, 0], ["Pt", "4h", 0.2393, 0.1188, 0.5]]}}, "notes_on_the_results": {"notes": ["The magnetic order is undecided, since the lowest states are too close to rank with confidence."]}, "run_times": {"relaxation_and_ground_state": ["The learned potential PET-OMat, first guess at the structure, which DFT may not use (16 atoms): 9 s on 4 vCPUs (Intel Xeon).", "Our DFT code, r²SCAN single point, 2 runs (16 atoms): 21 s (48 k-points, spin-polarised) and 35 s (210 k-points, light settings) on 4 vCPUs.", "Our DFT code, r²SCAN single point, 37 runs (spin-polarised): from 22 s (16 atoms, 210 k-points, light settings) to 4.1 min (64 atoms, 60 k-points, light settings) on 16 vCPUs, summing to 44 min.", "Our DFT code, r²SCAN relaxation, 3 runs (spin-polarised): from 42 s (16 atoms, 180 k-points, 6 steps) to 1.7 min (32 atoms, 90 k-points, 5 steps) on 16 vCPUs (Intel Xeon), summing to 3.5 min.", "Our DFT code, r²SCAN single point with band energies (16 atoms, 448 k-points, bands at 195 k-points, spin-polarised): 1.8 min on 16 vCPUs (Intel Xeon).", "Our DFT code, r²SCAN single point with density of states (16 atoms, 108 k-points, 864-point k-mesh for the density of states, spin-polarised): 1.8 min on 16 vCPUs (Intel Xeon).", "Our DFT code, r²SCAN+SOC single point with density of states (16 atoms, 108 k-points, 864-point k-mesh for the density of states): 3.8 min on 16 vCPUs (Intel Xeon).", "Together these used 15 vCPU-hours."]}}